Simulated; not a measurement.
{"formula": "Zr2Ta4Zn3C3", "space_group": "C2/c", "property": "relaxed structure and formation energy", "method": {"name": "r²SCAN", "program": "dft", "known_error": "On alloys and other crystals with few anions or none in our tests, it missed measured formation enthalpies by 0.05 eV per atom and volumes by 1.5% on average. Its competing phases and elements may have used any of our builds. Put on one zero, their energies agreed within 0.13 meV per atom in nine of ten, but about one magnetic run in fifty ended in another state."}, "notes": ["A learned potential took the relaxation's first steps, and DFT finished it. No distortion of lower symmetry was looked for, except any that an order of spins or orbitals brings, so the crystal may be unstable against one.", "The values with spin–orbit coupling rest on a further run, with no atom moved. All the others leave it out.", "The hull is built from a list of measured and predicted phases of these elements, in the same method. Most of those were relaxed by a learned potential and then loosely by DFT, which in a few left the potential's cell as it was.", "In our tests the cohesive energies of 22 transition metals missed by 0.4 eV per atom on average, and a compound carries its elements' errors in proportion.", "The states at the Fermi level are averaged over about 0.1 eV.", "A label such as Ta1 counts that element's sites, in the structure's order.", "Our list of phases has no other structure of this formula, so none was compared."], "caution": "Some of these results are doubtful; see the notes after them.", "structure": {"cell": {"a": 9.47, "b": 5.458, "c": 14.157, "beta": 103.1}, "sites": [["Zr", "8f", 0.0443, 0.0809, 0.8935], ["Ta", "8f", 0.1114, 0.4088, 0.0834], ["Ta", "8f", 0.2254, 0.42, 0.4166], ["Zn", "4e", 0, 0.4439, 0.25], ["Zn", "8f", 0.2364, 0.1513, 0.2517], ["C", "4c", 0.25, 0.25, 0], ["C", "8f", 0.0839, 0.2519, 0.5]], "relaxed_in": "r²SCAN", "before_relaxation": {"source": "a calculated one from the Open Quantum Materials Database", "space_group": "C2/c", "cell": {"a": 9.518, "b": 5.487, "c": 14.241, "beta": 103.07}, "sites": [["Zr", "8f", 0.0448, 0.0805, 0.8939], ["Ta", "8f", 0.1112, 0.4092, 0.083], ["Ta", "8f", 0.2257, 0.4203, 0.4169], ["Zn", "4e", 0, 0.4493, 0.25], ["Zn", "8f", 0.234, 0.1497, 0.2516], ["C", "4c", 0.25, 0.25, 0], ["C", "8f", 0.0839, 0.2518, 0.5]]}}, "values": {"formation_energy_eV_per_atom": -0.593, "energy_above_hull_meV_per_atom": 38, "cohesive_energy_eV_per_atom": 6.46, "band_gap_eV": 0.0, "states_at_fermi_level_per_eV_per_atom": 0.44, "unenhanced_sommerfeld_coefficient_mJ_per_K2_per_mol_of_atoms": 1.04, "density_g_per_cm3": 10.61, "volume_Å3_per_atom": 14.85, "magnetic_order": "none", "kind_of_order_is_decided_in_this_method": false, "list_of_orders": [{"order": "parallel spins", "energy_meV_per_magnetic_atom": 0}, {"order": "no moments", "energy_meV_per_magnetic_atom": 3.8}], "formation_energy_with_spin_orbit_eV_per_atom": -0.595, "band_gap_with_spin_orbit_eV": 0.0, "states_at_fermi_level_with_spin_orbit_per_eV_per_atom": 0.45, "dimensions_of_bonding": 3, "is_polar": false, "nearest_neighbours_Å": {"Ta–C": 2.14, "Zr–C": 2.33, "Zn–Zn": 2.74}, "neighbours": {"Zr": "3 C (1 at 2.33, 1 at 2.34 and 1 at 2.36 Å), 8 Ta at 3.11 to 3.20 Å, 6 Zn at 3.23 to 3.55 Å and 1 Zr at 3.42 Å", "Ta1 and Ta2": "3 C at 2.14 to 2.18 Å, 3 Zn at 2.78 to 2.80 Å, 5 Ta at 2.96 to 3.19 Å and 4 Zr at 3.11 to 3.20 Å", "Zn1 and Zn2": "4 Zn at 2.74 to 2.75 Å, 4 Ta at 2.78 to 2.80 Å and 4 Zr at 3.23 to 3.55 Å", "C1 and C2": "4 Ta at 2.14 to 2.18 Å and 2 Zr at 2.33 to 2.36 Å [CTa₄Zr₂ octahedron, angles 86 to 95°]"}, "lowest_mixture_of_other_formulas": [{"formula": "Ta2C", "space_group": "P-3m1", "share_of_atoms": 0.5, "formation_energy_eV_per_atom": -0.698, "structure_is_from": "the Materials Project"}, {"formula": "Zr6Zn23C", "space_group": "Fm-3m", "share_of_atoms": 0.278, "formation_energy_eV_per_atom": -0.362, "structure_is_by_analogy": true}, {"formula": "Zr6C5", "space_group": "C2/m", "share_of_atoms": 0.136, "formation_energy_eV_per_atom": -0.975, "structure_is_from": "Alexandria"}, {"formula": "Zr3Zn3C", "space_group": "Fd-3m", "share_of_atoms": 0.086, "formation_energy_eV_per_atom": -0.565, "structure_is_from": "the Materials Project"}], "energy_above_that_mixture_meV_per_atom": 38}, "notes_on_the_results": {"notes": ["Through its 3 C, Zr shares edges with 1 Zr and 2 Ta, and corners with 1 Zr (Zr–C–Zr 180°) and 8 Ta. Through its 3 C, each Ta shares edges with 1 Zr and 2 Ta, and corners with 4 Zr and 5 Ta (Ta–C–Ta 92 to 180°). That count leaves out Zn.", "The formation energy is relative to ω-Zr (lower in r²SCAN than its usual form), bcc Ta, hcp Zn and graphite.", "The magnetic order is undecided, since the lowest states are too close to rank with confidence. One of them has a net moment of 0.5 μB per formula unit, and the values are for another.", "This is the lowest state found from seven collinear starts. The list's distances and energies, per Zr, are from rougher runs with fewer k-points, on the structure relaxed from parallel spins. With the two compared states relaxed and with the full k-points, this state lies 0.7 meV per Zr below parallel spins."]}, "run_times": {"relaxation_and_ground_state": ["The learned potential PET-MAD, first guess at the structure, which DFT may not use (24 atoms): 10 s on 4 vCPUs (Intel Xeon).", "r²SCAN single point (24 atoms, 30 k-points, spin-polarised): 42 s on 4 vCPUs (Intel Xeon).", "r²SCAN single point, 11 runs: from 9 s (24 atoms, 98 k-points, light settings) to 2.9 min (48 atoms, 60 k-points, spin-polarised, light settings) on 16 vCPUs (Intel Xeon), summing to 13 min.", "r²SCAN relaxation, 2 runs (24 atoms, 120 k-points, 5 steps): 22 s and 81 s (spin-polarised) on 16 vCPUs (Intel Xeon).", "r²SCAN single point with band energies (24 atoms, 147 k-points, bands at 164 k-points): 46 s on 16 vCPUs (Intel Xeon).", "r²SCAN single point with density of states (24 atoms, 54 k-points, 432-point k-mesh for the density of states): 39 s on 16 vCPUs (Intel Xeon).", "r²SCAN+SOC single point with density of states (24 atoms, 54 k-points, 432-point k-mesh for the density of states): 54 s on 16 vCPUs (Intel Xeon).", "Together these used 4.7 vCPU-hours."]}}